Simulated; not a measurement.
{"formula": "ScRuAl2", "space_group": "P2_1/m", "property": "electric field gradients and quadrupole couplings", "method": {"name": "r²SCAN", "program": "dft", "known_error": "In our tests on 74 crystals, 83 quadrupole couplings of various elements lay typically 10% from the measured ones, and within 25% four times in five, though small ones can be far off."}, "notes": ["The gradients are for atoms at rest. Vzz is the tensor's principal value of largest size. A coupling is the size of eQVzz/h, for the isotope's tabulated quadrupole moment Q (Stone, IAEA, INDC(NDS)-0833, 2021)."], "caution": "Some of these results are doubtful; see the notes after them.", "values": {"sites": {"Sc": {"Vzz_1e21_V_per_m2": -3.62, "asymmetry": 0.6, "isotope": "45Sc", "quadrupole_coupling_size_MHz": 19.2, "highest_NQR_line_MHz": 3.96}, "Ru": {"Vzz_1e21_V_per_m2": -5.78, "asymmetry": 0.39, "isotope": "101Ru", "quadrupole_coupling_size_MHz": 64.3, "highest_NQR_line_MHz": 18.8}, "Al": {"Vzz_1e21_V_per_m2": -1.74, "asymmetry": 0.92, "Vzz_axis": "at 54° to its shortest bond (to Ru)", "isotope": "27Al", "quadrupole_coupling_size_MHz": 6.16, "highest_NQR_line_MHz": 1.65}}}, "structure": {"cell": {"a": 4.385, "b": 6.215, "c": 5.157, "beta": 107.89}, "sites": [["Sc", "2e", 0.0522, 0.25, 0.1428], ["Ru", "2e", 0.868, 0.25, 0.6021], ["Al", "4f", 0.406, 0.0461, 0.7211]], "relaxed_in": "r²SCAN", "starting_structure": "a calculated one from the Alexandria database"}, "ground_state": {"method": "r²SCAN", "program": "dft", "energy_above_hull_meV_per_atom": 95, "magnetic_order": "none"}, "notes_on_the_results": {"notes": ["By Löwdin's projections, Al's p orbital along the axis of Vzz holds 0.86 electrons, and the two across it 0.75 each on average. These counts move charge from anions to cations, so they compare only between sites with like neighbours, and to about 0.03 electron. In our tests an imbalance of under 0.2 electron followed the gradient poorly.", "At Sc and Ru, a coarser mesh of k-points may change the gradient by up to a quarter, or by 0.04 × 10²¹ V/m² where it is small.", "Where the asymmetry is near 1, Vzz's sign and axis say little."]}, "run_times": {"this_property": ["r²SCAN single point with electric field gradients, 2 runs (8 atoms): 6 s (1,386 k-points) and 13 s (3,024 k-points) on 16 vCPUs (AMD EPYC).", "r²SCAN single point (8 atoms, 660 k-points): 7 s on 16 vCPUs (AMD EPYC).", "Together these used 6.9 vCPU-minutes."]}}